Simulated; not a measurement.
{"formula": "Y3GaS6", "space_group": "Cmc2_1", "property": "point defect", "of": {"defect": "Mg on Y's site", "site": ["Y", "8b", 0.185, 0.4002, 0.0875]}, "method": {"name": "r²SCAN supercell at one k-point, searched from several starting structures in PBEsol, corrected for its size, and set against HSE06's band edges", "program": "VASP 6.6.1, with our DFT code for the band edges and the permittivity, and pydefect 0.10.1 for the correction", "known_error": "Twenty-four acceptors' levels were 0.26 eV from measured ones on average, and mostly too deep; formation energies were 0.5 eV off for Schottky and Frenkel pairs, nearly all in halides, and a like calculation of neutral oxygen vacancies was 0.8 eV off."}, "notes": ["Charges from +1 to −1 were calculated, in a supercell of 60 atoms whose images lie 10.7 Å apart. There, at one mean-value k-point, away from Γ, VASP relaxed eleven defect structures with PBEsol, and then, with r²SCAN, the best at each charge that the defect held. A relaxation stops, often at its first step in the second functional, once it is predicted to gain under 4 meV more in the first or 8 meV in the second, and that gain is counted. One that runs out of steps may have up to 50 meV left. The size correction (after Kumagai and Oba) uses a static permittivity of 12.3 to 13.3 by axis. Of two sites it is on the one that is lowest at a charge of −1, by 0.45 eV in PBEsol. Its other charges were started only there, and on another site its levels may differ.", "This Mg has no valence electron left to give once the defect's charge is −1, so at +1 the further holes are on the host's atoms. Only the nearest neighbours are listed, so longer bonds may be left out. HSE06 often makes so wide a gap too narrow, by a few tenths of an eV or, in the widest, by over 2 eV, so levels may lie further from one edge or both than is given, and one just inside the true gap may be missed. The edges' error also passes into the formation energies of charged states, and of those with a shallow or localised carrier.", "The remaining notes are on the crystal's structure and ground state.", "The gap in r²SCAN is typically 20 to 30% too narrow, by our tests."], "caution": "Some of these results are doubtful; see the notes after them.", "values": {"host_band_gap_eV": 3.1, "stable_charges": [1, -1], "transition_levels": [{"charges": "+1/-1", "above_valence_band_eV": 1.04, "below_conduction_band_eV": 2.06}], "formation_energy_with_fermi_level_at_valence_band_top_eV": {"+1": -0.08, "-1": 2.0}, "formation_energy_with_fermi_level_in_mid_gap_eV": 0.45, "growth_for_these_energies": {"favours_the_defect": "most", "chemical_potentials_from_elements_at_0_K_eV": {"Mg": -3.37, "Y": -6.02}, "in_equilibrium_with": ["elemental S", "solid Y₂S₃ (structure by analogy)", "solid MgGa₂S₄ from the Materials Project"]}}, "structure": {"cell": {"a": 10.694, "b": 13.287, "c": 6.451}, "sites": [["Y", "4a", 0, 0.0984, 0], ["Y", "8b", 0.185, 0.4002, 0.0875], ["Ga", "4a", 0, 0.2996, 0.6251], ["S", "4a", 0, 0.2832, 0.2758], ["S", "4a", 0, 0.459, 0.7691], ["S", "8b", 0.1626, 0.03, 0.2928], ["S", "8b", 0.1647, 0.2331, 0.8025]], "relaxed_in": "r²SCAN", "starting_structure": "a calculated one from the Materials Project"}, "ground_state": {"method": "r²SCAN", "program": "our DFT code", "energy_above_hull_meV_per_atom": 0, "magnetic_order": "none"}, "notes_on_the_results": {"notes": ["Aligned by the mean electrostatic potential, HSE06's valence-band top lies 0.39 eV below r²SCAN's, and its conduction-band bottom 0.19 eV above r²SCAN's, whose gap is 2.52 eV with the supercell's settings. Unless it is said below, a deep level stays put while those edges move, so its depth changes by that edge's shift.", "The level (+1/−1) takes more than one electron at once (negative U), and there the charge 0 lies 0.20 eV higher with its hole self-trapped (and its self-interaction taken out).", "At a charge of −1, it has 5 S at 2.51 to 2.69 Å, where Y had 7 S at 2.67 to 2.96 Å (of which 2 S are now 3.33 to 3.56 Å away), and lies 0.5 Å off the site. At a charge of +1, it has 4 S at 2.42 to 2.45 Å, where Y had 7 S at 2.67 to 2.96 Å (of which 3 S are now 3.20 to 3.62 Å away), and lies 0.8 Å off the site, and one S atom has moved 1.1 Å towards the defect's site, and two S have formed a bond of 2.10 Å.", "The following capture's numbers are only for information, and aren't settled, since one of its two states is never stable. At a charge of 0 the defect can capture an electron from the conduction-band bottom, which frees 2.26 eV. The atoms then move, by 3.7 amu^½ Å in mass-weighted distance, and give 0.85 eV to phonons, so the emission peaks at 1.40 eV. Of that relaxation, 0.16 eV is the correction for the cell's size, mostly for the ions' polarisation beyond it. The motion and its forces are only those within the cell. By the forces that set off that motion, the phonons' mean energy is 30 meV, and so the Huang–Rhys factor is 28. That makes the band 0.38 eV wide at half its height in the cold, and 0.52 eV at 300 K. The two states' parabolas cross 0.58 eV up, which is the classical barrier to capture without light. Any error in HSE06's gap passes into these energies. This capture is at the level (0/−1), 0.84 eV above the valence-band top and 2.26 eV below the conduction-band bottom. That isn't among the levels above, since the state at a charge of 0 misses being stable by 0.20 eV where it comes nearest. In that state the hole traps itself. It is shared by two S, which close from 3.26 to 2.85 Å and hold 35% and 30% of its orbital.", "With the Fermi level at the valence-band top, the formation energy is 1.16 eV at a charge of 0. By these runs that charge is never stable.", "With the Fermi level less than 0.08 eV above the valence-band top, or less than 1.09 eV below the conduction-band bottom, its energy is below zero, so it would form until it had pushed the Fermi level back."]}, "run_times": {"this_property": ["Our DFT code, r²SCAN single point (20 atoms, 24 k-points): 18 s on 4 vCPUs (AMD EPYC).", "Our DFT code, HSE06 single point with band energies (20 atoms, 36 k-points, bands at 3 k-points): 2.4 min on 32 vCPUs (AMD EPYC).", "Our DFT code, r²SCAN single point with band energies (20 atoms, 54 k-points, bands at 4 k-points): 39 s on 4 vCPUs (AMD EPYC).", "Our DFT code, r²SCAN DFPT Γ-point phonons, permittivity and Born charges with their ground state (20 atoms, 48 k-points, further k-points of its own for the field's response): 91 s on 16 vCPUs (AMD EPYC).", "pydefect, finite-size charge corrections, 17 runs: 2 to 5 s each on 4 vCPUs (AMD EPYC), summing to 44 s.", "Its runs, timed or not, include those on the perfect crystal, and any on an element, but not those behind its hull of competing phases."]}}